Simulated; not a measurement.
{"formula": "VAuGa", "space_group": "C2/m", "property": "Bader charges", "method": {"name": "r²SCAN, with Bader's analysis of the density", "program": "our DFT code", "known_error": "In our tests on over 100 crystals, our DFT code's and VASP's mean charges of an element differed by 0.01 e in the median, and by about 0.3 e at most, in perchlorates, where our DFT code's match a calculation with all the electrons."}, "notes": ["Sites are numbered by element in the order of the structure's list, and are given only where an element's atoms differ by 0.05 e or more.", "A Bader charge is not an oxidation state: in a salt it's usually smaller, and in an alloy it also counts how the atoms share the space.", "Our own script averages the atoms' charges, and gives any maximum of the density on a bond between two like atoms of a non-metal or metalloid to those atoms.", "Electrons between the atoms, as in an electride, count as an atom's unless the density has a maximum there.", "The values leave out spin–orbit coupling.", "The remaining notes are on the crystal's structure and ground state.", "r²SCAN can give a metal moments that are too large, or that the real one lacks, and can choose the wrong order.", "r²SCAN's large moments on V made several metals' volumes over 5% too large in our tests."], "structure": {"cell": {"a": 12.911, "b": 3.625, "c": 4.043, "beta": 96.11}, "sites": [["V", "2a", 0, 0, 0], ["V", "2d", 0, 0.5, 0.5], ["Au", "4i", 0.164, 0, 0.5743], ["Ga", "4i", 0.3459, 0, 0.9383]], "relaxed_in": "r²SCAN", "starting_structure": "a calculated one from the Alexandria database"}, "values": {"mean_charges_e": {"V": 0.82, "Au": -1.01, "Ga": 0.19}, "charges_of_unlike_sites_e": {"V1": 0.78, "V2": 0.86}, "mean_basin_volumes_Å3": {"V": 11.6, "Au": 21.3, "Ga": 14.2}}, "ground_state": {"method": "r²SCAN", "program": "our DFT code", "energy_above_hull_meV_per_atom": 0, "magnetic_order": "antiferromagnetic"}, "run_times": {"this_property": ["Our DFT code, r²SCAN single point with Bader charges (12 atoms, 486 k-points, spin-polarised): 2.6 min on 16 vCPUs (Intel Xeon)."]}}